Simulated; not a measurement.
{"formula": "YPdPt2", "space_group": "P4/mmm", "property": "relaxed structure and formation energy", "method": {"name": "r²SCAN", "program": "our DFT code", "known_error": "On alloys and other crystals with few anions or none in our tests, it missed measured formation enthalpies by 0.05 eV per atom and volumes by 1.5% on average. Its competing phases and elements may have used one too. Put on one zero, their energies agreed within 0.13 meV per atom in nine of ten, but about one magnetic run in fifty ended in another state."}, "notes": ["A learned potential took the relaxation's first steps, and DFT finished it. No distortion of lower symmetry was looked for, except any that an order of spins or orbitals brings, so the crystal may be unstable against one.", "The values with spin–orbit coupling rest on a further run, with no atom moved. All the others leave it out. In our tests on six compounds, our DFT code and VASP differed by 0.01 eV per atom on average in the coupling's effect on the formation energy.", "The hull is built from a list of measured and predicted phases of these elements, in the same method. Most of those were relaxed by a learned potential and then loosely by DFT, which in a few left the potential's cell as it was.", "In our tests the cohesive energies of 22 transition metals missed by 0.4 eV per atom on average, and a compound carries its elements' errors in proportion.", "The states at the Fermi level are averaged over about 0.1 eV.", "The formation energy is relative to hcp Y (ferromagnetic in r²SCAN, unlike the real metal; the moments lower it by about 40 meV per atom), fcc Pd (ferromagnetic in r²SCAN, unlike the real metal; the moments lower it by about 10 meV per atom) and fcc Pt.", "Our list of phases has no other structure of this formula, so none was compared."], "structure": {"cell": {"a": 4.066, "c": 4.159}, "sites": [["Y", "1a", 0, 0, 0], ["Pd", "1c", 0.5, 0.5, 0], ["Pt", "2e", 0, 0.5, 0.5]], "relaxed_in": "r²SCAN", "before_relaxation": {"source": "a calculated one from the Alexandria database", "space_group": "P4/mmm", "cell": {"a": 4.106, "c": 4.169}, "sites": [["Y", "1a", 0, 0, 0], ["Pd", "1c", 0.5, 0.5, 0], ["Pt", "2e", 0, 0.5, 0.5]]}}, "values": {"formation_energy_eV_per_atom": -1.012, "energy_above_hull_meV_per_atom": 0, "cohesive_energy_eV_per_atom": 5.91, "band_gap_eV": 0.0, "states_at_fermi_level_per_eV_per_atom": 0.61, "unenhanced_sommerfeld_coefficient_mJ_per_K2_per_mol_of_atoms": 1.43, "density_g_per_cm3": 14.14, "volume_Å3_per_atom": 17.19, "magnetic_order": "none", "formation_energy_with_spin_orbit_eV_per_atom": -0.977, "band_gap_with_spin_orbit_eV": 0.0, "states_at_fermi_level_with_spin_orbit_per_eV_per_atom": 0.65, "dimensions_of_bonding": 3, "is_polar": false, "nearest_neighbours_Å": {"Pt–Pt": 2.87, "Y–Pd": 2.87}, "neighbours": {"Y": "4 Pd at 2.87 Å and 8 Pt at 2.91 Å [cuboctahedron]", "Pd": "4 Y at 2.87 Å and 8 Pt at 2.91 Å [cuboctahedron]", "Pt": "4 Pt at 2.87 Å, 4 Y at 2.91 Å and 4 Pd at 2.91 Å [cuboctahedron]"}, "lowest_mixture_of_other_formulas": [{"formula": "Y2Pd3Pt3", "space_group": "Pmmm", "share_of_atoms": 0.5, "formation_energy_eV_per_atom": -0.982, "structure_is_from": "Alexandria"}, {"formula": "Y2PdPt5", "space_group": "Pbam", "share_of_atoms": 0.5, "formation_energy_eV_per_atom": -1.033, "structure_is_from": "Alexandria"}], "energy_above_that_mixture_meV_per_atom": -5}, "notes_on_the_results": {"notes": ["The relaxed crystal is itself among the listed phases, one from Alexandria.", "No lower state came from starting with parallel spins."]}, "run_times": {"relaxation_and_ground_state": ["The learned potential PET-MAD, first guess at the structure, which DFT may not use (4 atoms): 9 s on 4 vCPUs (Intel Xeon).", "Our DFT code, r²SCAN single point, 4 runs (4 atoms): from 6 s (432 k-points, light settings) to 8 s (432 k-points, spin-polarised, light settings) on 4 vCPUs (AMD EPYC), summing to 29 s.", "Our DFT code, r²SCAN relaxation (4 atoms, 588 k-points, 6 steps): 12 s on 4 vCPUs (AMD EPYC).", "Our DFT code, r²SCAN relaxation (4 atoms, 2,816 k-points, 6 steps): 15 s on 16 vCPUs (AMD EPYC).", "Our DFT code, r²SCAN single point with band energies (4 atoms, 600 k-points, bands at 283 k-points): 13 s on 4 vCPUs (AMD EPYC).", "Our DFT code, r²SCAN single point with density of states (4 atoms, 2,000 k-points): 11 s on 4 vCPUs (AMD EPYC).", "Our DFT code, r²SCAN+SOC single point with density of states (4 atoms, 2,000 k-points): 14 s on 16 vCPUs (AMD EPYC).", "Together these used 13 vCPU-minutes."]}}